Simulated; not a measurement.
{"material": "amorphous Be₀.₇Mg₀.₃O₀.₇₃N₀.₁₈ on InAs", "family": "amorphous insulators on silicon, germanium and other cubic channels", "design": {"channel": "InAs", "host": "Be", "guest": "Mg", "share": 0.3, "nitrogen": 0.2}, "what": "one periodic stack of amorphous Be₀.₇Mg₀.₃O₀.₇₃N₀.₁₈ and InAs(001), with two interfaces", "formula": "Be84In48Mg36As40N24O96", "method": "A stack is periodic, with two abrupt interfaces on InAs(001), and has no native oxide, interlayer, hydrogen or fixed charge. Both of the channel's faces end in In. The insulator has just enough extra anions to take the electrons of the faces' cut bonds. The insulator was melted and quenched between the faces by the learned potential PET-MAD, with every mass set to 25 u, under restraints that keep the channel whole, its back bonds free of anions, the anions apart and the film unpolarised. Then r²SCAN relaxed it for up to about eight steps at one k-point, with the channel's inner planes held, and lined up the two sides by the potentials at their atoms. The insulator's edges are medians over 6 cells of the glass alone, which PET-MAD quenched and r²SCAN relaxed. They are from PBE0 with 1/ε∞ of exact exchange, in one snapshot of PET-MAD's zero-point and 300 K vibrations. The channel's edges are HSE06's at r²SCAN's lattice, with the valence edge raised as spin–orbit coupling raises r²SCAN's. The code is our DFT code, but for the channel's lattice and spin–orbit shift and the glass's ε∞, which are VASP's.", "check_against_measurements": {"summary": "This method failed its check, against internal photoemission from one group on 12 channels and photoemission from seven groups on silicon. Between channels, a change in the insulator's conduction edge over the channel's valence edge was 0.68 eV off (root mean square), where 0.5 was allowed and predicting no change gives 0.70. A change of insulator was 0.69 eV off for electrons, against 0.64, and 0.87 for holes, against 0.92. Without silica, both were about twice as far off as predicting no change. Against internal photoemission, the conduction edges of insulators other than silica lay 0.5 eV too low on silicon, on average, and 0.5 eV too high on germanium. Barriers for holes were 0.7 eV too high on average, and Al₂O₃'s and HfO₂'s on silicon 0.9 to 2.3 eV too high. Nine of the alloy channels weren't compared, SiGe among them. The channel's gap, which the barrier for electrons subtracts, is unchecked, as are the density, the permittivity and the bonds.", "properties": {}}, "caveats": ["The potential feels no long-range field, and it sets where the ions near the interface end up, and so the interface's dipole. Melting eight pairs again in r²SCAN moved their mean barriers by up to 0.7 eV, and the standard errors leave that out.", "A stack has a gap if r²SCAN gives it over 0.3 eV at its one k-point. The others are averaged in, and the mean is unsound if they are the majority.", "By our own rule, a cell is partly crystallised if its cations' strongest Bragg peak is over half a perfect crystal's. Glassy ones have 0.15 to 0.4 of it, and some lie between.", "The hybrid's gaps of these glasses can miss those of real films by about 2 eV either way. Silica's is 9.9 eV against a measured 8.9 (Afanas'ev and Stesmans, 2000)."], "this_stack": {"electron_barrier_ev": 3.891, "hole_barrier_ev": 1.703, "r2scan_gap_at_one_k_point_ev": 0.134}, "mean_of_all_stacks": {"electron_barrier_ev": 3.665, "hole_barrier_ev": 1.927, "percent_with_a_gap": 80.0}, "partly_crystallised": false, "strongest_bragg_peak_of_the_cations": 0.087, "mean_atom_of_the_channel_faces": {"bonds_to_insulator_anions": 2.0, "bonds_to_insulator_cations": 0.5, "bonds_along_the_face": 0.0, "share_with_under_four_bonds": 0.062}, "largest_force_left_ev_angstrom": 0.379, "quench_ps": 14.7, "structure_from_learned_potential": {"lattice_angstrom": [[12.219, 0.0, 0.0], [0.0, 12.219, 0.0], [0.0, 0.0, 33.123]], "sites_fractional": [["In", 0.9807, 0.9797, 0.462], ["In", 0.2921, 0.3123, 0.4634], ["In", 0.0245, 0.5611, 0.4528], ["In", 0.2724, 0.7743, 0.46], ["In", 0.4661, 0.9829, 0.4616], ["In", 0.7494, 0.2487, 0.4697], ["In", 0.5053, 0.5291, 0.4647], ["In", 0.7006, 0.7628, 0.478], ["As", 0.1278, 0.3916, 0.4188], ["As", 0.3728, 0.141, 0.4188], ["As", 0.1283, 0.8837, 0.4138], ["As", 0.3799, 0.6344, 0.4131], ["As", 0.6355, 0.3858, 0.4219], ["As", 0.8805, 0.1351, 0.4195], ["As", 0.6251, 0.8869, 0.4176], ["As", 0.8582, 0.6533, 0.4189], ["In", 0.006, 0.2568, 0.37], ["In", 0.2552, 0.0097, 0.3689], ["In", 0.0008, 0.7535, 0.3688], ["In", 0.2557, 0.507, 0.3681], ["In", 0.5096, 0.2562, 0.3717], ["In", 0.7546, 0.0058, 0.3698], ["In", 0.507, 0.7571, 0.3685], ["In", 0.7583, 0.5056, 0.371], ["As", 0.125, 0.125, 0.3228], ["As", 0.375, 0.375, 0.3228], ["As", 0.125, 0.625, 0.3228], ["As", 0.375, 0.875, 0.3228], ["As", 0.625, 0.125, 0.3228], ["As", 0.875, 0.375, 0.3228], ["As", 0.625, 0.625, 0.3228], ["As", 0.875, 0.875, 0.3228], ["In", 0.0, 0.0, 0.2767], ["In", 0.25, 0.25, 0.2767], ["In", 0.0, 0.5, 0.2767], ["In", 0.25, 0.75, 0.2767], ["In", 0.5, 0.0, 0.2767], ["In", 0.75, 0.25, 0.2767], ["In", 0.5, 0.5, 0.2767], ["In", 0.75, 0.75, 0.2767], ["As", 0.125, 0.375, 0.2306], ["As", 0.375, 0.125, 0.2306], ["As", 0.125, 0.875, 0.2306], ["As", 0.375, 0.625, 0.2306], ["As", 0.625, 0.375, 0.2306], ["As", 0.875, 0.125, 0.2306], ["As", 0.625, 0.875, 0.2306], ["As", 0.875, 0.625, 0.2306], ["In", 0.0, 0.25, 0.1844], ["In", 0.25, 0.0, 0.1844], ["In", 0.0, 0.75, 0.1844], ["In", 0.25, 0.5, 0.1844], ["In", 0.5, 0.25, 0.1844], ["In", 0.75, 0.0, 0.1844], ["In", 0.5, 0.75, 0.1844], ["In", 0.75, 0.5, 0.1844], ["As", 0.125, 0.125, 0.1383], ["As", 0.375, 0.375, 0.1383], ["As", 0.125, 0.625, 0.1383], ["As", 0.375, 0.875, 0.1383], ["As", 0.625, 0.125, 0.1383], ["As", 0.875, 0.375, 0.1383], ["As", 0.625, 0.625, 0.1383], ["As", 0.875, 0.875, 0.1383], ["In", 0.9988, 0.0104, 0.0903], ["In", 0.252, 0.2457, 0.0907], ["In", 0.001, 0.4996, 0.0927], ["In", 0.2519, 0.7462, 0.0934], ["In", 0.501, 0.0063, 0.09], ["In", 0.7498, 0.2452, 0.0898], ["In", 0.5066, 0.4957, 0.0922], ["In", 0.7469, 0.7509, 0.093], ["As", 0.116, 0.3667, 0.0471], ["As", 0.3817, 0.135, 0.0409], ["As", 0.1391, 0.8852, 0.0499], ["As", 0.3736, 0.6162, 0.0485], ["As", 0.6313, 0.3767, 0.043], ["As", 0.8778, 0.1361, 0.0384], ["As", 0.6276, 0.8767, 0.0462], ["As", 0.8891, 0.6404, 0.0479], ["In", 0.9839, 0.2945, 0.9881], ["In", 0.2691, 0.9893, 0.9969], ["In", 0.0104, 0.7804, 0.9995], ["In", 0.2454, 0.4855, 0.0023], ["In", 0.4679, 0.2971, 0.9929], ["In", 0.8171, 0.9364, 0.0101], ["In", 0.4724, 0.7682, 0.0045], ["In", 0.7874, 0.4982, 0.0032], ["Mg", 0.637, 0.3449, 0.6269], ["Mg", 0.0011, 0.9533, 0.7128], ["O", 0.991, 0.4314, 0.6701], ["Be", 0.0041, 0.5601, 0.9593], ["O", 0.9525, 0.6778, 0.9421], ["Be", 0.5893, 0.4751, 0.8612], ["O", 0.8056, 0.5241, 0.6966], ["Mg", 0.2657, 0.4919, 0.5975], ["Be", 0.1687, 0.0945, 0.8309], ["N", 0.1935, 0.5362, 0.6929], ["O", 0.0097, 0.2085, 0.6246], ["O", 0.7021, 0.7149, 0.7672], ["Be", 0.5428, 0.0633, 0.8708], ["O", 0.6739, 0.486, 0.761], ["O", 0.4101, 0.9063, 0.9756], ["Be", 0.2429, 0.4329, 0.6737], ["N", 0.4858, 0.3909, 0.8589], ["O", 0.6857, 0.1314, 0.5098], ["O", 0.4821, 0.5629, 0.9256], ["O", 0.0051, 0.639, 0.6564], ["Be", 0.4247, 0.8597, 0.5996], ["Mg", 0.9133, 0.229, 0.5743], ["Be", 0.6957, 0.4755, 0.7151], ["Mg", 0.8764, 0.5239, 0.6421], ["O", 0.7357, 0.7746, 0.6488], ["Be", 0.1647, 0.6192, 0.7316], ["Be", 0.204, 0.0749, 0.6596], ["O", 0.3839, 0.3894, 0.5709], ["Be", 0.9185, 0.5765, 0.8442], ["Be", 0.3042, 0.1337, 0.5195], ["N", 0.2559, 0.6063, 0.902], ["Be", 0.8705, 0.1965, 0.726], ["N", 0.1786, 0.0119, 0.9458], ["N", 0.8841, 0.1563, 0.7711], ["O", 0.3556, 0.9518, 0.5784], ["O", 0.6721, 0.1966, 0.7395], ["Mg", 0.1218, 0.8906, 0.6452], ["O", 0.2816, 0.88, 0.8959], ["Be", 0.7224, 0.5338, 0.5905], ["N", 0.4024, 0.8514, 0.4938], ["Be", 0.2785, 0.2241, 0.6356], ["O", 0.1087, 0.5916, 0.7738], ["O", 0.8557, 0.5634, 0.8895], ["N", 0.7198, 0.288, 0.815], ["O", 0.0023, 0.8982, 0.7884], ["Be", 0.0191, 0.5171, 0.787], ["Be", 0.1057, 0.103, 0.9272], ["O", 0.1345, 0.1287, 0.8781], ["O", 0.1044, 0.5345, 0.6043], ["O", 0.1385, 0.6752, 0.4805], ["Mg", 0.3664, 0.3688, 0.7446], ["Mg", 0.168, 0.4926, 0.8721], ["Be", 0.5889, 0.3116, 0.8873], ["Be", 0.7353, 0.0142, 0.5104], ["Be", 0.3662, 0.6111, 0.9286], ["Be", 0.9907, 0.129, 0.6599], ["Be", 0.4217, 0.983, 0.6552], ["Be", 0.6212, 0.5984, 0.5442], ["Mg", 0.0214, 0.7459, 0.5201], ["O", 0.7483, 0.0038, 0.6485], ["O", 0.2526, 0.2717, 0.7601], ["Mg", 0.5172, 0.1691, 0.7414], ["O", 0.9836, 0.8431, 0.6683], ["Be", 0.321, 0.5922, 0.7047], ["O", 0.4172, 0.4968, 0.7079], ["Be", 0.4001, 0.4786, 0.8274], ["O", 0.8355, 0.4665, 0.8272], ["O", 0.7938, 0.8927, 0.8255], ["O", 0.9026, 0.3492, 0.8819], ["Be", 0.3883, 0.1899, 0.681], ["O", 0.4213, 0.0592, 0.8626], ["Mg", 0.0085, 0.737, 0.7725], ["Mg", 0.0802, 0.3581, 0.6262], ["Be", 0.2474, 0.9945, 0.6014], ["N", 0.0518, 0.3579, 0.5631], ["O", 0.2126, 0.1284, 0.6078], ["Be", 0.1679, 0.9238, 0.5326], ["Be", 0.0632, 0.4907, 0.5636], ["Be", 0.952, 0.3956, 0.8398], ["Be", 0.6988, 0.1848, 0.5539], ["N", 0.602, 0.6085, 0.5979], ["O", 0.4572, 0.8543, 0.6456], ["Mg", 0.57, 0.362, 0.7956], ["Be", 0.227, 0.5923, 0.7956], ["Be", 0.3072, 0.693, 0.6419], ["N", 0.9182, 0.4478, 0.9614], ["O", 0.0274, 0.503, 0.8367], ["Be", 0.3415, 0.6564, 0.5662], ["Be", 0.6702, 0.1831, 0.8353], ["O", 0.9133, 0.6906, 0.8231], ["Mg", 0.43, 0.4173, 0.9156], ["Be", 0.3393, 0.1979, 0.7861], ["Be", 0.1533, 0.3112, 0.5428], ["Be", 0.5309, 0.1476, 0.6446], ["Be", 0.111, 0.975, 0.7839], ["Be", 0.7511, 0.1823, 0.7808], ["Mg", 0.3952, 0.7233, 0.7939], ["O", 0.3538, 0.0764, 0.765], ["O", 0.4922, 0.4179, 0.6371], ["O", 0.7216, 0.517, 0.5414], ["O", 0.3399, 0.695, 0.9617], ["Mg", 0.0307, 0.2572, 0.8863], ["Mg", 0.188, 0.835, 0.8512], ["Be", 0.5911, 0.737, 0.7454], ["Be", 0.532, 0.6543, 0.8586], ["O", 0.6094, 0.9582, 0.866], ["Be", 0.488, 0.6809, 0.5958], ["O", 0.5893, 0.7275, 0.9588], ["N", 0.3817, 0.6113, 0.6128], ["O", 0.1955, 0.7434, 0.6239], ["Mg", 0.7528, 0.7334, 0.8251], ["O", 0.1765, 0.3402, 0.8937], ["Be", 0.6925, 0.2746, 0.7026], ["O", 0.2061, 0.9709, 0.8204], ["Be", 0.0743, 0.5352, 0.6708], ["Mg", 0.859, 0.6136, 0.5435], ["Be", 0.7766, 0.3548, 0.8526], ["O", 0.5172, 0.6485, 0.7637], ["Be", 0.7353, 0.3837, 0.5549], ["O", 0.1516, 0.9665, 0.7373], ["O", 0.2694, 0.2037, 0.8309], ["Mg", 0.4361, 0.0922, 0.5836], ["O", 0.1326, 0.9347, 0.5873], ["Be", 0.4454, 0.8025, 0.694], ["O", 0.387, 0.8786, 0.7288], ["Be", 0.229, 0.2239, 0.8762], ["O", 0.8289, 0.3164, 0.7155], ["Be", 0.4374, 0.5534, 0.7523], ["O", 0.0953, 0.1134, 0.7915], ["Be", 0.1523, 0.7997, 0.5816], ["Be", 0.1391, 0.1301, 0.5249], ["N", 0.6924, 0.4124, 0.8865], ["Be", 0.3048, 0.6447, 0.8595], ["O", 0.0385, 0.1251, 0.554], ["Be", 0.9042, 0.4171, 0.7063], ["Mg", 0.2397, 0.833, 0.7202], ["O", 0.4587, 0.8533, 0.8172], ["Be", 0.0045, 0.7311, 0.692], ["O", 0.0218, 0.2977, 0.82], ["Be", 0.704, 0.6849, 0.62], ["O", 0.5606, 0.3298, 0.9378], ["O", 0.8269, 0.3189, 0.5255], ["N", 0.2516, 0.3585, 0.6363], ["Mg", 0.7691, 0.7857, 0.714], ["O", 0.6336, 0.2982, 0.5612], ["Mg", 0.3667, 0.9809, 0.8142], ["O", 0.0312, 0.74, 0.5813], ["O", 0.325, 0.212, 0.9083], ["Be", 0.6497, 0.4214, 0.9322], ["O", 0.8287, 0.9373, 0.7232], ["O", 0.5312, 0.0296, 0.626], ["O", 0.2249, 0.8082, 0.5409], ["O", 0.1139, 0.7371, 0.7208], ["N", 0.0115, 0.5545, 0.5226], ["N", 0.2737, 0.5645, 0.5395], ["O", 0.0321, 0.1977, 0.9414], ["Be", 0.6372, 0.7622, 0.9161], ["Be", 0.4978, 0.3978, 0.6863], ["O", 0.8142, 0.6295, 0.6017], ["O", 0.2436, 0.7036, 0.8236], ["N", 0.4373, 0.7644, 0.5642], ["Be", 0.0925, 0.1475, 0.5965], ["O", 0.5801, 0.8026, 0.7068], ["Be", 0.7038, 0.9738, 0.8358], ["Mg", 0.2003, 0.1261, 0.7395], ["O", 0.8609, 0.987, 0.5092], ["O", 0.849, 0.7559, 0.5179], ["O", 0.591, 0.1839, 0.8725], ["O", 0.4624, 0.2364, 0.7919], ["Be", 0.9927, 0.1899, 0.7938], ["Be", 0.3953, 0.3418, 0.6169], ["O", 0.2765, 0.97, 0.65], ["O", 0.9329, 0.4835, 0.753], ["Be", 0.8139, 0.0176, 0.6884], ["O", 0.4205, 0.6126, 0.8425], ["O", 0.8918, 0.1194, 0.6881], ["Be", 0.7931, 0.003, 0.6019], ["N", 0.6411, 0.5907, 0.8396], ["O", 0.2203, 0.0347, 0.5189], ["O", 0.0798, 0.0436, 0.6666], ["N", 0.054, 0.8487, 0.8866], ["N", 0.4144, 0.4046, 0.4929], ["O", 0.7542, 0.7498, 0.9024], ["Be", 0.5299, 0.8635, 0.8537], ["Be", 0.8453, 0.6736, 0.9139], ["O", 0.908, 0.7017, 0.7262], ["Be", 0.8728, 0.444, 0.9124], ["Be", 0.4847, 0.7602, 0.5176], ["O", 0.4442, 0.4588, 0.7832], ["O", 0.6856, 0.8998, 0.5208], ["Mg", 0.3976, 0.8163, 0.9255], ["O", 0.1263, 0.5754, 0.9704], ["O", 0.3047, 0.6201, 0.7552], ["O", 0.1339, 0.7791, 0.952], ["O", 0.5335, 0.7669, 0.8854], ["Be", 0.0389, 0.7613, 0.9197], ["Mg", 0.182, 0.3316, 0.8072], ["Mg", 0.8509, 0.9903, 0.7802], ["Mg", 0.9769, 0.977, 0.5563], ["Be", 0.392, 0.0011, 0.73], ["N", 0.4176, 0.2094, 0.6294], ["Be", 0.354, 0.4585, 0.5324], ["Mg", 0.301, 0.0418, 0.9024], ["Be", 0.4885, 0.5331, 0.6199], ["Mg", 0.4817, 0.298, 0.5358], ["Mg", 0.4278, 0.2254, 0.8528], ["N", 0.3292, 0.3752, 0.9643], ["O", 0.0536, 0.9017, 0.5122], ["O", 0.4486, 0.2835, 0.7059], ["Mg", 0.9427, 0.8491, 0.8436], ["O", 0.8509, 0.9039, 0.5826], ["Be", 0.8752, 0.583, 0.7297], ["O", 0.6698, 0.5214, 0.9593], ["Mg", 0.9612, 0.3939, 0.5148], ["O", 0.2573, 0.4769, 0.8217], ["Be", 0.6352, 0.5973, 0.784], ["Be", 0.3481, 0.8561, 0.5414], ["Be", 0.16, 0.8904, 0.921], ["Mg", 0.8946, 0.7824, 0.6217], ["O", 0.3441, 0.712, 0.6861], ["O", 0.6321, 0.3903, 0.6911], ["N", 0.5729, 0.6604, 0.5047], ["Be", 0.7484, 0.5242, 0.861], ["Be", 0.2639, 0.307, 0.9298], ["O", 0.2572, 0.1696, 0.6832], ["Mg", 0.62, 0.8922, 0.6553], ["N", 0.2134, 0.236, 0.514], ["Be", 0.725, 0.1273, 0.6329], ["O", 0.4244, 0.1466, 0.529], ["O", 0.4494, 0.0665, 0.6949], ["Be", 0.1686, 0.5966, 0.5155], ["Be", 0.8092, 0.8731, 0.5357], ["O", 0.7032, 0.0798, 0.811], ["O", 0.6483, 0.2037, 0.6563], ["Be", 0.579, 0.604, 0.9502], ["Be", 0.2075, 0.6684, 0.9459], ["Mg", 0.8021, 0.3897, 0.7757], ["Be", 0.0838, 0.6604, 0.6161], ["N", 0.7779, 0.1297, 0.588], ["O", 0.7689, 0.4207, 0.6052]]}, "structure_after_r2scan": {"lattice_angstrom": [[12.219, 0.0, 0.0], [0.0, 12.219, 0.0], [0.0, 0.0, 33.123]], "sites_fractional": [["In", 0.9646, 0.959, 0.4618], ["In", 0.2792, 0.2885, 0.4598], ["In", 0.026, 0.5442, 0.4559], ["In", 0.2651, 0.7744, 0.4522], ["In", 0.4668, 0.9842, 0.4738], ["In", 0.7279, 0.2277, 0.4667], ["In", 0.4903, 0.5138, 0.4633], ["In", 0.6829, 0.7473, 0.4752], ["As", 0.1243, 0.3833, 0.4163], ["As", 0.3778, 0.1269, 0.4184], ["As", 0.1188, 0.8846, 0.4112], ["As", 0.3756, 0.6282, 0.4107], ["As", 0.6298, 0.3798, 0.4206], ["As", 0.8766, 0.1266, 0.4203], ["As", 0.6143, 0.8859, 0.4191], ["As", 0.8622, 0.6441, 0.4184], ["In", 0.0004, 0.2511, 0.3703], ["In", 0.2549, 0.0086, 0.369], ["In", 0.9961, 0.7469, 0.3687], ["In", 0.2503, 0.5015, 0.3677], ["In", 0.5057, 0.2526, 0.3719], ["In", 0.7494, 0.9999, 0.3711], ["In", 0.505, 0.7556, 0.3689], ["In", 0.757, 0.5026, 0.3715], ["As", 0.125, 0.125, 0.3228], ["As", 0.375, 0.375, 0.3228], ["As", 0.125, 0.625, 0.3228], ["As", 0.375, 0.875, 0.3228], ["As", 0.625, 0.125, 0.3228], ["As", 0.875, 0.375, 0.3228], ["As", 0.625, 0.625, 0.3228], ["As", 0.875, 0.875, 0.3228], ["In", 0.0, 0.0, 0.2767], ["In", 0.25, 0.25, 0.2767], ["In", 0.0, 0.5, 0.2767], ["In", 0.25, 0.75, 0.2767], ["In", 0.5, 0.0, 0.2767], ["In", 0.75, 0.25, 0.2767], ["In", 0.5, 0.5, 0.2767], ["In", 0.75, 0.75, 0.2767], ["As", 0.125, 0.375, 0.2306], ["As", 0.375, 0.125, 0.2306], ["As", 0.125, 0.875, 0.2306], ["As", 0.375, 0.625, 0.2306], ["As", 0.625, 0.375, 0.2306], ["As", 0.875, 0.125, 0.2306], ["As", 0.625, 0.875, 0.2306], ["As", 0.875, 0.625, 0.2306], ["In", 0.0, 0.25, 0.1844], ["In", 0.25, 0.0, 0.1844], ["In", 0.0, 0.75, 0.1844], ["In", 0.25, 0.5, 0.1844], ["In", 0.5, 0.25, 0.1844], ["In", 0.75, 0.0, 0.1844], ["In", 0.5, 0.75, 0.1844], ["In", 0.75, 0.5, 0.1844], ["As", 0.125, 0.125, 0.1383], ["As", 0.375, 0.375, 0.1383], ["As", 0.125, 0.625, 0.1383], ["As", 0.375, 0.875, 0.1383], ["As", 0.625, 0.125, 0.1383], ["As", 0.875, 0.375, 0.1383], ["As", 0.625, 0.625, 0.1383], ["As", 0.875, 0.875, 0.1383], ["In", 0.0054, 0.9978, 0.091], ["In", 0.2518, 0.2438, 0.0897], ["In", 0.9987, 0.4997, 0.0915], ["In", 0.2568, 0.7414, 0.0936], ["In", 0.4968, 0.0061, 0.0903], ["In", 0.7471, 0.2494, 0.0906], ["In", 0.509, 0.492, 0.0909], ["In", 0.7515, 0.7476, 0.0925], ["As", 0.1047, 0.3555, 0.0459], ["As", 0.3733, 0.1237, 0.0386], ["As", 0.1405, 0.8727, 0.0477], ["As", 0.3664, 0.6035, 0.0466], ["As", 0.6231, 0.3644, 0.0401], ["As", 0.8897, 0.1387, 0.0407], ["As", 0.6093, 0.8578, 0.0461], ["As", 0.8796, 0.6303, 0.0435], ["In", 0.9815, 0.2877, 0.9818], ["In", 0.2611, 0.9773, 0.9919], ["In", 0.0481, 0.7224, 0.003], ["In", 0.2346, 0.471, 0.9994], ["In", 0.4502, 0.2813, 0.9885], ["In", 0.759, 0.9844, 0.0205], ["In", 0.454, 0.7491, 0.9981], ["In", 0.7758, 0.4822, 0.999], ["Mg", 0.6117, 0.3163, 0.6241], ["Mg", 0.9832, 0.9274, 0.7083], ["O", 0.9733, 0.4036, 0.6662], ["Be", 0.985, 0.5477, 0.9548], ["O", 0.9359, 0.6587, 0.9362], ["Be", 0.5691, 0.4526, 0.8574], ["O", 0.7861, 0.4983, 0.6916], ["Mg", 0.2496, 0.4736, 0.5907], ["Be", 0.1491, 0.0738, 0.8259], ["N", 0.1778, 0.5068, 0.6918], ["O", 0.9899, 0.186, 0.6195], ["O", 0.6851, 0.6945, 0.7652], ["Be", 0.5221, 0.041, 0.8665], ["O", 0.6523, 0.467, 0.7559], ["O", 0.4003, 0.8913, 0.9701], ["Be", 0.2188, 0.4112, 0.6662], ["N", 0.4655, 0.3687, 0.8549], ["O", 0.6585, 0.1075, 0.5046], ["O", 0.4659, 0.542, 0.9229], ["O", 0.9901, 0.6083, 0.6532], ["Be", 0.414, 0.8423, 0.5968], ["Mg", 0.8905, 0.2008, 0.5697], ["Be", 0.6761, 0.4514, 0.7102], ["Mg", 0.8594, 0.4974, 0.6379], ["O", 0.7182, 0.7498, 0.646], ["Be", 0.1471, 0.599, 0.7292], ["Be", 0.1846, 0.0522, 0.6544], ["O", 0.3668, 0.3684, 0.5656], ["Be", 0.8987, 0.5538, 0.8406], ["Be", 0.2832, 0.1035, 0.5143], ["N", 0.2377, 0.5789, 0.8996], ["Be", 0.8493, 0.1724, 0.722], ["N", 0.165, 0.9944, 0.9423], ["N", 0.8599, 0.1336, 0.7675], ["O", 0.3385, 0.9287, 0.5739], ["O", 0.6473, 0.1742, 0.736], ["Mg", 0.1078, 0.8635, 0.6427], ["O", 0.262, 0.8596, 0.8918], ["Be", 0.6993, 0.5067, 0.5884], ["N", 0.3906, 0.836, 0.4924], ["Be", 0.2574, 0.2021, 0.6293], ["O", 0.0831, 0.5711, 0.7704], ["O", 0.8363, 0.54, 0.8854], ["N", 0.6976, 0.2648, 0.8111], ["O", 0.9837, 0.8754, 0.7843], ["Be", 0.9957, 0.4938, 0.7828], ["Be", 0.088, 0.083, 0.9239], ["O", 0.1154, 0.106, 0.8743], ["O", 0.0882, 0.5125, 0.5949], ["O", 0.1325, 0.6664, 0.4792], ["Mg", 0.3321, 0.3606, 0.7379], ["Mg", 0.1461, 0.4706, 0.8677], ["Be", 0.5683, 0.29, 0.8837], ["Be", 0.7164, 0.9945, 0.5085], ["Be", 0.3506, 0.5908, 0.9249], ["Be", 0.9723, 0.1063, 0.6552], ["Be", 0.3994, 0.9579, 0.6515], ["Be", 0.5978, 0.5761, 0.543], ["Mg", 0.9948, 0.7139, 0.5183], ["O", 0.729, 0.9794, 0.645], ["O", 0.2317, 0.2523, 0.7559], ["Mg", 0.4916, 0.1517, 0.7378], ["O", 0.9661, 0.8166, 0.6637], ["Be", 0.3073, 0.574, 0.7046], ["O", 0.4094, 0.4837, 0.7048], ["Be", 0.379, 0.4565, 0.8229], ["O", 0.8143, 0.4419, 0.8232], ["O", 0.7754, 0.873, 0.8227], ["O", 0.8825, 0.3268, 0.8786], ["Be", 0.3648, 0.1739, 0.676], ["O", 0.4008, 0.0362, 0.8577], ["Mg", 0.9858, 0.714, 0.7685], ["Mg", 0.0604, 0.3385, 0.6185], ["Be", 0.2306, 0.9703, 0.5972], ["N", 0.0278, 0.3366, 0.5549], ["O", 0.1929, 0.1036, 0.6024], ["Be", 0.1488, 0.8935, 0.5305], ["Be", 0.0388, 0.473, 0.5549], ["Be", 0.9296, 0.3722, 0.8361], ["Be", 0.6762, 0.1614, 0.5498], ["N", 0.5839, 0.5852, 0.5964], ["O", 0.4402, 0.8296, 0.6427], ["Mg", 0.5456, 0.335, 0.7935], ["Be", 0.2009, 0.5745, 0.7924], ["Be", 0.2885, 0.6685, 0.64], ["N", 0.9067, 0.4334, 0.9564], ["O", 0.0061, 0.4786, 0.8326], ["Be", 0.3438, 0.6347, 0.5653], ["Be", 0.6482, 0.1603, 0.8319], ["O", 0.8937, 0.6687, 0.8203], ["Mg", 0.4098, 0.3987, 0.9112], ["Be", 0.3189, 0.1803, 0.7819], ["Be", 0.1252, 0.2839, 0.5342], ["Be", 0.5065, 0.117, 0.6438], ["Be", 0.0916, 0.9531, 0.779], ["Be", 0.7245, 0.1576, 0.7766], ["Mg", 0.3733, 0.695, 0.791], ["O", 0.3352, 0.0589, 0.7589], ["O", 0.4706, 0.3945, 0.6334], ["O", 0.6924, 0.4886, 0.539], ["O", 0.3246, 0.6803, 0.9562], ["Mg", 0.0084, 0.232, 0.8813], ["Mg", 0.1665, 0.8168, 0.8474], ["Be", 0.5738, 0.7177, 0.7437], ["Be", 0.5119, 0.6311, 0.8542], ["O", 0.5877, 0.9347, 0.862], ["Be", 0.4754, 0.6647, 0.5976], ["O", 0.575, 0.7085, 0.9543], ["N", 0.3671, 0.5912, 0.6116], ["O", 0.1773, 0.7168, 0.6214], ["Mg", 0.734, 0.7132, 0.8242], ["O", 0.1534, 0.3191, 0.89], ["Be", 0.6711, 0.2494, 0.699], ["O", 0.1885, 0.9503, 0.8152], ["Be", 0.0541, 0.5064, 0.6721], ["Mg", 0.8231, 0.5896, 0.5385], ["Be", 0.7539, 0.3319, 0.8486], ["O", 0.5001, 0.6279, 0.7615], ["Be", 0.7082, 0.3567, 0.5533], ["O", 0.1341, 0.943, 0.7327], ["O", 0.2466, 0.1824, 0.8266], ["Mg", 0.4192, 0.07, 0.5799], ["O", 0.1197, 0.905, 0.5824], ["Be", 0.4275, 0.7808, 0.6909], ["O", 0.369, 0.8631, 0.7228], ["Be", 0.2074, 0.2039, 0.872], ["O", 0.8065, 0.2905, 0.7107], ["Be", 0.4529, 0.5195, 0.7473], ["O", 0.0738, 0.0912, 0.7866], ["Be", 0.1345, 0.7701, 0.5799], ["Be", 0.1209, 0.1006, 0.5212], ["N", 0.6717, 0.3895, 0.8828], ["Be", 0.2835, 0.6193, 0.8565], ["O", 0.0197, 0.0968, 0.5497], ["Be", 0.8831, 0.39, 0.7019], ["Mg", 0.2243, 0.803, 0.7201], ["O", 0.4374, 0.8294, 0.8121], ["Be", 0.9864, 0.705, 0.6878], ["O", 0.9992, 0.2732, 0.8164], ["Be", 0.6869, 0.6585, 0.6181], ["O", 0.5409, 0.3109, 0.9345], ["O", 0.797, 0.2895, 0.5238], ["N", 0.2302, 0.3371, 0.629], ["Mg", 0.7501, 0.7615, 0.7109], ["O", 0.6072, 0.2706, 0.5584], ["Mg", 0.349, 0.9602, 0.8078], ["O", 0.0129, 0.7161, 0.5787], ["O", 0.3053, 0.1944, 0.9036], ["Be", 0.6314, 0.4015, 0.9286], ["O", 0.8106, 0.9129, 0.7192], ["O", 0.5116, 0.0028, 0.6212], ["O", 0.2118, 0.7715, 0.5383], ["O", 0.0936, 0.7146, 0.7162], ["N", 0.9669, 0.5326, 0.5174], ["N", 0.2822, 0.5565, 0.5339], ["O", 0.0122, 0.1773, 0.9376], ["Be", 0.6199, 0.7412, 0.9105], ["Be", 0.4776, 0.3769, 0.6825], ["O", 0.794, 0.602, 0.5982], ["O", 0.2196, 0.6803, 0.8224], ["N", 0.4296, 0.7454, 0.5628], ["Be", 0.0727, 0.1236, 0.5922], ["O", 0.5622, 0.78, 0.7044], ["Be", 0.6832, 0.9519, 0.8321], ["Mg", 0.1811, 0.1056, 0.7345], ["O", 0.841, 0.9642, 0.5063], ["O", 0.8223, 0.736, 0.5162], ["O", 0.5702, 0.1616, 0.8695], ["O", 0.442, 0.2113, 0.7899], ["Be", 0.9698, 0.1661, 0.7899], ["Be", 0.3752, 0.3199, 0.6121], ["O", 0.2602, 0.9486, 0.6451], ["O", 0.9115, 0.4577, 0.7486], ["Be", 0.7958, 0.9939, 0.6847], ["O", 0.3995, 0.5889, 0.8391], ["O", 0.8755, 0.0947, 0.6846], ["Be", 0.7725, 0.9784, 0.5987], ["N", 0.6217, 0.5674, 0.836], ["O", 0.2009, 0.0038, 0.5142], ["O", 0.0606, 0.0183, 0.6603], ["N", 0.0351, 0.836, 0.8841], ["N", 0.4024, 0.3821, 0.4882], ["O", 0.7358, 0.7264, 0.8957], ["Be", 0.5085, 0.8409, 0.8487], ["Be", 0.8282, 0.6519, 0.9085], ["O", 0.8879, 0.6757, 0.7216], ["Be", 0.8573, 0.4236, 0.9081], ["Be", 0.4728, 0.7419, 0.5157], ["O", 0.4238, 0.4341, 0.7787], ["O", 0.6622, 0.8835, 0.5196], ["Mg", 0.383, 0.8015, 0.9197], ["O", 0.1055, 0.5694, 0.9733], ["O", 0.2721, 0.6128, 0.7515], ["O", 0.121, 0.7613, 0.9472], ["O", 0.5137, 0.7442, 0.8806], ["Be", 0.017, 0.7495, 0.9177], ["Mg", 0.1588, 0.3098, 0.8028], ["Mg", 0.8317, 0.9661, 0.7764], ["Mg", 0.9604, 0.9469, 0.5544], ["Be", 0.3733, 0.9846, 0.7239], ["N", 0.397, 0.1869, 0.6244], ["Be", 0.3451, 0.4417, 0.5274], ["Mg", 0.2796, 0.0226, 0.8967], ["Be", 0.4702, 0.511, 0.6178], ["Mg", 0.4611, 0.2736, 0.5316], ["Mg", 0.4062, 0.2032, 0.8494], ["N", 0.3088, 0.3581, 0.96], ["O", 0.0343, 0.8703, 0.5101], ["O", 0.4205, 0.2674, 0.7021], ["Mg", 0.9244, 0.8288, 0.8406], ["O", 0.8313, 0.8797, 0.5797], ["Be", 0.8543, 0.5572, 0.7252], ["O", 0.6548, 0.5013, 0.9558], ["Mg", 0.9229, 0.3749, 0.5115], ["O", 0.2358, 0.4562, 0.8171], ["Be", 0.6215, 0.5774, 0.7815], ["Be", 0.3365, 0.8314, 0.5397], ["Be", 0.1433, 0.873, 0.9174], ["Mg", 0.8749, 0.7575, 0.6184], ["O", 0.3259, 0.6911, 0.6838], ["O", 0.6111, 0.3653, 0.6872], ["N", 0.5593, 0.6428, 0.5025], ["Be", 0.7289, 0.5006, 0.8574], ["Be", 0.2433, 0.2889, 0.9251], ["O", 0.2349, 0.1486, 0.6778], ["Mg", 0.6026, 0.8683, 0.6527], ["N", 0.1964, 0.2065, 0.5093], ["Be", 0.699, 0.1006, 0.6284], ["O", 0.4083, 0.1117, 0.522], ["O", 0.4321, 0.0506, 0.6886], ["Be", 0.2079, 0.6483, 0.5164], ["Be", 0.7858, 0.8518, 0.5342], ["O", 0.6776, 0.0571, 0.8072], ["O", 0.6254, 0.1762, 0.6531], ["Be", 0.5641, 0.5842, 0.9467], ["Be", 0.1966, 0.6544, 0.9394], ["Mg", 0.7788, 0.3664, 0.7718], ["Be", 0.0651, 0.6316, 0.6126], ["N", 0.7533, 0.1027, 0.5833], ["O", 0.7443, 0.3923, 0.602]]}, "definitions": "The barrier for holes is the channel's valence edge less the insulator's, and that for electrons is the insulator's conduction edge less the channel's. By our own rule, the glass's valence edge passes over one filled level for every 20 anions, which in oxides usually puts it 0.2 to 0.7 eV under the highest, and with nitrogen can put it further. Its conduction edge passes over up to as many empty levels that are spread over fewer than ten atoms.", "run_times": ["r²SCAN and HSE06 on the channel's crystal in our DFT code (8 atoms): 52 s on 16 vCPUs (AMD EPYC).", "melt, quench and vibrations of the glass with PET-MAD, 6 runs (147 atoms): 3,899 to 4,101 s each on 4 vCPUs (AMD EPYC).", "r²SCAN relaxation of the glass in our DFT code, 6 runs (147 atoms): 151 to 404 s each on 16 vCPUs (AMD EPYC, Intel Xeon).", "levels of the glass in our DFT code, once with HSE06 and twice with dielectric-dependent PBE0, 6 runs (147 atoms): 211 to 841 s each on 16 vCPUs (AMD EPYC, Intel Xeon).", "melt and quench of the insulator on the channel with PET-MAD, 10 runs (328 atoms): 1,598 to 2,712 s each on 16 vCPUs (AMD EPYC).", "r²SCAN relaxation of the stack in our DFT code, 10 runs (328 atoms): 395 to 664 s each on 16 vCPUs (AMD EPYC, Intel Xeon)."]}